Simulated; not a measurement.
{"formula": "Sn3PS4Cl3", "space_group": "R3", "property": "Mössbauer parameters", "of": {"nucleus": "119Sn"}, "method": {"name": "r²SCAN+rVV10", "program": "dft", "known_error": "In our tests its isomer shifts missed 27 measured ones by 0.12 mm/s on average, and its splittings were typically a quarter off, and too large for tin(II)."}, "notes": ["The parameters are for atoms at rest. Velocities are for the γ ray of 23.87 keV. The splitting has the sign of eQVzz, for the excited level's tabulated quadrupole moment Q of −132 mb (Stone, IAEA, INDC(NDS)-0833, 2021).", "The isomer shift is against CaSnO₃ or SnO₂, from the density at the nucleus by a straight line that is fitted to the measured shifts of 27 sites. How well it ranks similar crystals hasn't been tested.", "Spin–orbit coupling is left out, which can move the gradients at and beside Sn. In our tests it moved some heavy elements' by next to nothing, and Bi's in Bi₂Se₃ by over half.", "The remaining notes are on the crystal's structure and ground state.", "The gap in r²SCAN+rVV10 is typically 20 to 30% too narrow, by our tests."], "caution": "The crystal's structure or ground state is in some doubt; see the notes after the results.", "structure": {"cell": {"a": 14.283, "c": 5.535}, "sites": [["Sn", "9b", 0.1066, 0.8863, 0], ["P", "3a", 0, 0, 0.4646], ["S", "3a", 0, 0, 0.0801], ["S", "9b", 0.0437, 0.155, 0.5438], ["Cl", "9b", 0.1502, 0.7509, 0.65]], "relaxed_in": "r²SCAN+rVV10", "starting_structure": "a calculated one, made by putting other elements into a structure from the Materials Project or the Crystallography Open Database and relaxing it with the learned potential PET-OMat"}, "values": {"sites": {"Sn": {"isomer_shift_mm_per_s": 3.64, "quadrupole_splitting_mm_per_s": 1.21, "Vzz_1e21_V_per_m2": -14.0, "asymmetry": 0.52, "Vzz_axis": "at 36° to its shortest bond (to Cl)"}}}, "ground_state": {"method": "r²SCAN+rVV10", "program": "dft", "energy_above_hull_meV_per_atom": 89, "magnetic_order": "none"}, "notes_on_the_results": {"notes": ["By Löwdin's projections, Sn's valence shell holds 1.87 s and 1.51 p electrons, of which the p orbital along the axis of Vzz holds 0.60 electrons, and the two across it 0.45 each on average. These counts move charge from anions to cations, so they compare only between sites with like neighbours, and to about 0.03 electron. In our tests an imbalance of under 0.2 electron followed the gradient poorly. In a few test crystals an s electron was worth about +3.6 mm/s of shift, and a p electron −0.4.", "The remaining notes are on the crystal's structure and ground state.", "The crystal's relaxation moved far from the starting structure."]}, "run_times": {"this_property": ["r²SCAN+rVV10 single point with electric field gradients (11 atoms, 128 k-points): 79 s on 4 vCPUs (Intel Xeon).", "r²SCAN+rVV10 single point (11 atoms, 128 k-points): 49 s on 4 vCPUs (Intel Xeon).", "Together these used 8.5 vCPU-minutes."]}}